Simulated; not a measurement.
{"formula": "Ac2CoRhO6", "space_group": "P2_1/c", "property": "band gap", "method": {"name": "HSE06, without phonons or spin–orbit coupling", "program": "dft", "known_error": "In our tests on 44 magnetic insulators of 3d metals, HSE06 missed the measured gap, mostly an edge of absorption, by 0.7 eV on average, and was usually too wide."}, "notes": ["The least direct gap is taken within one spin.", "HSE06's band edges were sought on its k-mesh, at points where the ground state's bands lie at or near their edges, and where its own levels pointed to a narrower gap. So a place that symmetry doesn't fix is usually taken from those bands, and is only rough.", "HSE06 with spin–orbit coupling isn't set up here for magnets.", "Spin–orbit coupling, which is left out, may change this gap.", "An atomic sphere holds only a third to three quarters of a 4d or 5d ion's spin.", "Coordinates of k are in the reciprocal axes of the conventional cell.", "The remaining notes are on the crystal's structure and ground state.", "The magnetic orders were compared without spin–orbit coupling, which is strong on Rh, and can change which is lowest.", "r²SCAN+U can choose the wrong magnetic order, or give one to a crystal that really has none."], "caution": "Some of these results are doubtful; see the notes after them.", "structure": {"cell": {"a": 5.684, "b": 5.703, "c": 9.798, "beta": 125.5}, "sites": [["Co", "2a", 0, 0, 0], ["Rh", "2d", 0.5, 0, 0.5], ["Ac", "4e", 0.2554, 0.0248, 0.7498], ["O", "4e", 0.1949, 0.0112, 0.2542], ["O", "4e", 0.2591, 0.7188, 0.0317], ["O", "4e", 0.3149, 0.2211, 0.0318]], "relaxed_in": "r²SCAN+U (U = 2.3 eV on Co)", "starting_structure": "a calculated one from the Alexandria database"}, "values": {"band_gap_eV": 1.1, "gap_type": "indirect", "valence_top_at": "Γ", "conduction_bottom_at": "zone-boundary point k = (0.5, 0, −1)", "least_direct_gap_eV": 1.25, "least_direct_gap_at": "near k = (0.5, 0.33, −1)", "band_gap_with_spin_orbit_eV": null, "sizes_of_the_largest_moments_within_atomic_spheres_μB": {"Co": 2.61, "Rh": 0.63, "O": 0.11}}, "ground_state": {"method": "r²SCAN+U", "program": "dft", "energy_above_hull_meV_per_atom": 0, "band_gap_eV": 0.0, "band_gap_with_spin_orbit_eV": 0.0, "magnetic_order": "ferromagnetic"}, "notes_on_the_results": {"notes": ["Both edges belong to the minority spin.", "HSE06's state is the lower of two that were found with the d or f orbitals filled differently, by 19 meV per atom.", "HSE06 can hold up moments and open a false gap in a compound of a 4d or 5d metal that is really a metal, as many ruthenates and molybdates are.", "The structure was relaxed as a metal's, since r²SCAN+U leaves it no gap.", "The remaining notes are on the crystal's structure and ground state.", "The crystal comes out as a metal with its U, which suits insulators: a U favours moments, and an order of charges or orbitals that would open a gap can be missed."]}, "run_times": {"this_property": ["HSE06 single point with band energies, 3 runs (20 atoms, 24 k-points, spin-polarised): from 1.8 min (bands at 9 k-points) to 2.4 min (bands at 16 k-points) on 32 vCPUs (Intel Xeon), summing to 6.6 min.", "PBEsol+U single point, 2 runs (20 atoms, 12 k-points, spin-polarised): 19 s to 3.0 min each on 4 vCPUs (Intel Xeon).", "PBEsol+U search for the lowest filling of the orbitals (20 atoms, 12 k-points, spin-polarised, light settings): 16 min on 4 vCPUs (Intel Xeon).", "Together these used 4.8 vCPU-hours."]}}